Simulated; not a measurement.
{"material": "amorphous In₇₀W₁₆Zn₁₄ oxide", "family": "amorphous oxide semiconductors", "design": {"base": "In", "second": "Zn", "second_percent": 14, "third": "W", "third_percent": 16, "fourth": null, "fourth_percent": 0}, "nominal_atomic_percent": {"In": 26.22, "O": 62.55, "W": 5.99, "Zn": 5.24}, "method": "One cell of this glass, which learned potentials quenched from the melt and DFT then relaxed. One cell's values scatter about the glass's. Springs kept the hot anions from pairing. So fast a quench leaves more disorder than a real glass has, and the composition may really crystallise or unmix. VASP then calculated the cells in r²SCAN+rVV10 at one k-point, without spin. A cell counts as relaxed if no force is over 0.15 eV/Å. A learned potential proposes how the ions follow a strain or a field, and directions in which it slides are pinned. That can leave one cell's modulus a fifth too high. The moduli are Voigt's averages, an upper bound. Neighbours are counted within 1.32 times the cation's usual distance to its three nearest anions, and their means are over the cations. The mean bond length averages each kind of bond's median. The formation energy is from the elements' crystals and molecules, whose runs had their own cutoff and k-meshes, with no correction. The electrons' responses are plain r²SCAN's. ε∞ is from our DFT code, by perturbation theory on a 3×3×3 mesh, with the cells as VASP had relaxed them. The ions' part of κ is VASP's, with Born charges from a finite field at one k-point. The spectrum is VASP's, of independent electrons on a 3×3×3 mesh, with the empty bands raised by HSE06's shift. Tauc's line is fitted where α is 30,000 to 200,000 per cm, and no gap is given where it ends well below the cells' lowest transitions. The index is at 633 nm, from our DFT code's ε∞, with that spectrum's dispersion.", "check_against_measurements": {"summary": "Against measurements on dense films and bulk glasses of oxides and oxynitrides, this method's mean error, and its root-mean-square error in a change, were: density 1% low and 5% (45 cases); Young's modulus 18% low and 21% (29 cases); index 1% high and 3% (34 cases); dielectric constant κ 3% low and 37% (76 cases); Tauc gap 13% low and 23% (31 cases, and 1 with no value). Over amorphous materials of all sorts, they were 1% high and 2% for 50 bond lengths, and 1% high and 13% for 53 coordination numbers. No formation energy or thermal conductivity was compared. Those cases had ε∞ from VASP's finite field at one k-point, so the index and κ with our DFT code's ε∞ haven't been compared with measurements.", "properties": {"density": {"bar": "met", "least_change_taken_as_resolved": "12%"}, "Young's modulus": {"bar": "missed, with an error in a change of 21% (23% among films), against a bar of 11% and 64% for predicting no change", "least_change_taken_as_resolved": "26%"}, "refractive index": {"bar": "missed, with an error in a change of 4.1% among films, against a bar of 3.5% and 19% for predicting no change", "least_change_taken_as_resolved": "7%"}, "dielectric constant κ": {"bar": "missed, with an error in a change of 37% (45% among films), against a bar of 15% and 90% for predicting no change", "least_change_taken_as_resolved": "57%"}, "mean bond length": {"bar": "missed, with an error in a change of 2.7% among films, against a bar of 2% and 22% for predicting no change", "least_change_taken_as_resolved": "4%"}, "mean coordination number": {"bar": "missed, with an error in a change of 13% (15% among films), against a bar of 10% and 69% for predicting no change", "least_change_taken_as_resolved": "17%"}}}, "atoms_in_the_cell": {"In": 26, "O": 63, "W": 6, "Zn": 6}, "density_g_per_cm3": 7.035, "youngs_modulus_gpa": 109.863, "mean_coordination": 5.684, "mean_bond_length_angstrom": 2.102, "formation_energy_ev_per_atom": -1.89, "static_dielectric_constant": 17.596, "refractive_index": 2.17, "tauc_gap_ev": 3.287, "bulk_modulus_gpa": 123.813, "shear_modulus_gpa": 40.627, "electronic_dielectric_constant": 4.479, "hse06_gap_between_levels_at_gamma_ev": 2.78, "failures": [], "structure_from_the_learned_potential": {"cubic_cell_side_angstrom": 10.922, "positions_angstrom": {"In": [[7.483, 5.578, 2.735], [4.597, 3.228, 3.636], [2.946, 1.586, 0.61], [4.302, 2.094, 8.711], [10.079, 5.869, 4.617], [1.65, 6.962, 2.152], [2.07, 7.492, 8.359], [9.871, 0.788, 5.802], [10.3, 6.9, 0.106], [8.52, 2.72, 3.384], [0.919, 3.913, 10.326], [7.388, 0.182, 7.836], [4.55, 9.991, 9.779], [1.141, 3.15, 5.712], [8.421, 8.332, 5.812], [6.204, 2.351, 0.91], [4.824, 9.098, 6.749], [1.134, 9.675, 0.466], [1.123, 9.017, 5.555], [6.137, 5.875, 5.91], [1.536, 0.434, 8.512], [3.333, 9.62, 3.205], [3.543, 1.1, 5.838], [10.314, 5.589, 7.901], [9.756, 9.468, 3.023], [0.897, 1.284, 3.05]], "O": [[9.062, 10.066, 7.006], [8.122, 1.095, 4.577], [2.589, 10.624, 10.302], [4.94, 1.091, 10.524], [0.886, 5.516, 0.861], [1.414, 5.307, 8.636], [8.13, 9.337, 1.612], [2.056, 2.235, 9.693], [4.262, 2.754, 1.691], [6.492, 4.007, 10.515], [5.981, 4.498, 7.599], [6.717, 6.395, 9.702], [4.131, 6.038, 8.223], [9.381, 7.422, 7.622], [6.232, 1.978, 7.868], [4.276, 6.169, 0.009], [7.475, 3.708, 5.45], [3.706, 0.276, 7.828], [5.35, 9.638, 3.502], [2.283, 0.094, 2.068], [8.453, 6.492, 1.038], [6.632, 7.699, 6.75], [8.484, 4.43, 8.079], [2.495, 2.23, 4.302], [10.207, 7.992, 4.682], [4.34, 7.299, 5.525], [5.222, 1.452, 4.588], [1.806, 7.109, 6.261], [6.234, 9.592, 8.542], [0.132, 10.539, 4.34], [2.966, 8.46, 1.392], [4.083, 3.842, 9.747], [0.672, 8.051, 9.874], [10.52, 2.383, 4.268], [0.727, 1.369, 6.777], [9.965, 5.166, 9.951], [7.932, 9.564, 4.142], [8.529, 8.303, 10.121], [5.775, 8.857, 0.194], [1.041, 5.606, 3.714], [3.14, 10.039, 5.317], [1.097, 2.738, 1.43], [7.897, 6.353, 4.685], [10.199, 2.464, 10.033], [6.306, 7.106, 1.971], [2.5, 4.811, 5.669], [6.572, 0.829, 2.462], [4.773, 4.989, 4.682], [8.628, 1.87, 7.227], [1.01, 9.454, 7.589], [8.118, 0.563, 9.98], [10.718, 10.723, 9.9], [6.2, 10.512, 5.963], [9.427, 4.617, 2.982], [8.603, 2.07, 1.27], [3.458, 6.103, 2.961], [6.69, 3.655, 2.705], [0.014, 8.288, 1.675], [2.172, 7.999, 3.971], [3.777, 8.558, 8.465], [10.559, 4.571, 6.147], [3.183, 2.806, 7.056], [10.427, 0.157, 1.528]], "W": [[5.098, 5.353, 9.617], [7.429, 3.312, 7.167], [7.347, 8.123, 0.645], [9.537, 1.082, 10.901], [6.528, 10.92, 4.067], [3.008, 6.3, 4.786]], "Zn": [[7.347, 7.857, 8.548], [0.409, 4.259, 2.389], [10.205, 9.106, 8.521], [2.944, 4.601, 7.615], [4.468, 7.236, 1.588], [8.112, 4.86, 10.145]]}}, "structure_relaxed_by_dft": {"cubic_cell_side_angstrom": 10.901, "positions_angstrom": {"In": [[7.47, 5.568, 2.732], [4.569, 3.239, 3.621], [2.941, 1.587, 0.601], [4.297, 2.093, 8.699], [10.062, 5.862, 4.614], [1.659, 6.941, 2.141], [2.074, 7.474, 8.349], [9.85, 0.784, 5.793], [10.284, 6.89, 0.104], [8.503, 2.726, 3.38], [0.92, 3.904, 10.306], [7.364, 0.183, 7.817], [4.54, 9.975, 9.77], [1.136, 3.143, 5.696], [8.402, 8.313, 5.801], [6.191, 2.346, 0.91], [4.812, 9.081, 6.743], [1.137, 9.654, 0.471], [1.121, 9.004, 5.544], [6.124, 5.875, 5.905], [1.532, 0.429, 8.492], [3.333, 9.608, 3.205], [3.56, 1.097, 5.82], [10.3, 5.574, 7.887], [9.737, 9.45, 3.018], [0.897, 1.281, 3.04]], "O": [[9.04, 10.045, 6.99], [8.108, 1.08, 4.549], [2.582, 10.606, 10.282], [4.938, 1.087, 10.511], [0.898, 5.502, 0.858], [1.413, 5.297, 8.617], [8.125, 9.335, 1.592], [2.047, 2.231, 9.657], [4.248, 2.748, 1.686], [6.477, 3.99, 10.489], [5.952, 4.486, 7.595], [6.697, 6.396, 9.708], [4.108, 6.032, 8.216], [9.361, 7.403, 7.598], [6.215, 1.977, 7.848], [4.269, 6.153, 0.031], [7.449, 3.707, 5.425], [3.696, 0.271, 7.809], [5.346, 9.583, 3.505], [2.29, 0.097, 2.064], [8.437, 6.481, 1.034], [6.612, 7.692, 6.741], [8.456, 4.453, 8.063], [2.49, 2.223, 4.29], [10.195, 7.981, 4.669], [4.325, 7.289, 5.52], [5.223, 1.455, 4.559], [1.787, 7.092, 6.247], [6.219, 9.574, 8.533], [0.136, 10.529, 4.331], [2.966, 8.451, 1.385], [4.067, 3.83, 9.756], [0.687, 8.032, 9.864], [10.5, 2.388, 4.258], [0.716, 1.38, 6.774], [9.958, 5.146, 9.938], [7.916, 9.532, 4.136], [8.544, 8.293, 10.096], [5.762, 8.838, 0.19], [1.047, 5.597, 3.714], [3.129, 10.02, 5.31], [1.11, 2.732, 1.421], [7.888, 6.347, 4.685], [10.177, 2.448, 9.998], [6.311, 7.109, 1.99], [2.481, 4.787, 5.647], [6.542, 0.8, 2.429], [4.752, 4.976, 4.704], [8.612, 1.878, 7.206], [1.004, 9.437, 7.577], [8.08, 0.552, 9.958], [10.691, 10.698, 9.89], [6.178, 10.501, 5.953], [9.412, 4.62, 2.973], [8.574, 2.065, 1.277], [3.463, 6.069, 2.949], [6.665, 3.65, 2.702], [0.021, 8.266, 1.686], [2.175, 7.98, 3.96], [3.77, 8.545, 8.462], [10.53, 4.551, 6.136], [3.211, 2.805, 7.027], [10.406, 0.159, 1.527]], "W": [[5.087, 5.338, 9.609], [7.412, 3.313, 7.151], [7.338, 8.103, 0.636], [9.507, 1.07, 10.876], [6.513, 10.896, 4.049], [2.993, 6.284, 4.775]], "Zn": [[7.341, 7.843, 8.536], [0.415, 4.247, 2.387], [10.174, 9.09, 8.52], [2.942, 4.595, 7.589], [4.476, 7.241, 1.597], [8.101, 4.849, 10.124]]}}, "run_times": ["melt and quench on the learned potential PET-MAD-S 1.6, 2 runs (99 atoms): 8,827 to 9,249 s each on 4 vCPUs (AMD EPYC).", "melt and quench on the learned potential PET-MAD-S 1.6 (99 atoms): 3,001 s on 16 vCPUs (AMD EPYC).", "r²SCAN response to a field in our DFT code, 3 runs (99 to 101 atoms): 30 to 46 s each on one H100."]}